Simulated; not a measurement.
{"film": "W", "face": "W(110)", "precursor": "W(CH3)6", "co_reactants": ["H2O"], "about": "A calculated cycle of thermal atomic layer deposition (ALD), in growth on one face of the film itself, so it says nothing of nucleation on another material. Its values are calculated, and use a measurement only where they say so. The precursor and the process may never have been tried, and volatility wasn't calculated. * marks an adsorbed species, (g) a gas and (s) a solid. Formulas show which atoms are joined, and no multiple bonds.", "caveat": "In rev-vdW-DF2's tests of this slab with Cl, CO and an adatom, a finer k-mesh than the energies' moved an energy of adsorption by up to 0.04 eV (2.1%), a wider cell (where the site was the same) by 0.010 eV (0.5%), and more held layers by 0.02 eV (0.8%), where the percentages are of those energies' mean size.", "series": ["Thermal ALD on W(110) with H2O, in which the metal's precursor changes", "Thermal ALD on W(110) from W(CH3)6, in which the co-reactant changes", "Thermal ALD from W(CH3)6 and H2O, in which the film or its face changes"], "conditions": "W(CH3)6 at 10 Pa for 2 s, then H2O at 100 Pa for 10 s, each followed by 5 s in vacuum.", "method": {"slab": "The slab was cut from the crystal at rev-vdW-DF2's lattice (a = 3.172 Å), and is 6.7 Å thick, with its lowest 50% of atoms held.", "dft": "Plane-wave PAW DFT in our DFT code. Each adsorbed fragment and each step was calculated alone on a slab about 11 to 14 Å wide. Learned potentials proposed poses and paths, and rev-vdW-DF2 gave the structures and the adsorbates' harmonic vibrations. r²SCAN+rVV10, optB88-vdW and RPBE are single points on those. optB88-vdW is close kin to rev-vdW-DF2, so their agreement shows little. RPBE has no dispersion, and can leave a molecule unbound on those structures, which acts as a false barrier to its landing, so its kinetics means little for bulky precursors.", "network": "The steps were listed by rule: the loss of each ligand, the scissions of small fragments, chosen transfers of H and of ligands, and the ways to volatile products. A step outside that list may be faster. A metal complex or silane that any of our cycles doses is taken only in the pose in which it lands, even where a step makes it on the face. Some have a form that is lower by 0.2 to about 2 eV, so such a step can be far too slow. No step here joins C* to C2*, which can matter. ", "rates": "Harmonic transition-state theory, on the adsorbates' own modes less a saddle's lowest, with those under 50 cm⁻¹ raised to that, and ideal gases with their full entropy. There's no tunnelling, and equivalent paths count once. Diffusion and a molecule's landing in its adsorbed state are assumed to have no barrier. An atom joins or leaves a solid, with no barrier, as a bare adatom. On a flat face a lone one usually lies well above the solid, so the last ligand may leave more easily at a real step or island. A metal atom can also do so with one of the face's O, as at a kink, and in a further run with one halogen. Either can give etching, which may or may not be real. Where DFT's layers of a compound film's own elements, or of Al or Zn, gather into islands, atoms also pass straight between those and the solids, which can speed etching as well as growth, though a step's values are a lone adatom's. Other atoms first have to leave theirs.", "simulation": "Our own mean-field rate equations, with 15 sites a nm² and nothing fitted to measurements, ran from the clean face for up to 100 cycles. Residues can go on building up for thousands, so even a growth that isn't marked as still changing may later fall, or stop. By-products never return, one with a metal, Si or B but no C or H leaves no faster than its vapour pressure in that functional allows (where it isn't also a reactant, and the calculated solids and 100 Pa of O2 can make it up; RPBE's is often many powers of ten above the others', and can give false etching), and the face keeps its structure. In a cycle, residues stay on top and block the face, and a solid that their chemical potentials favour is only noted. The precursor was also run by itself, on the steps that all its cycles on this face share, and once more with its metal's carbides, nitrides, oxides and phosphides free to grow and one atomic layer of the film within reach. Any carbon of its own can also become graphite, with no barrier, in a third such run, and in no other. In those three its own O, and its N except on a nitride, are crowded as its other fragments are. No other solid has a surface of its own, so the model can miss the growth of an oxide that ends a real window. The cycles ended sooner only where they repeated exactly, or were very slow to integrate. Any others are marked as still changing if their deposit varied by over 5% plus 0.005 atoms a nm² in the last 30, unless they swing. A swing's mean can depend on the time steps. Bare foreign adatoms that are under 1e-20 a site name no solid, unless the face also holds islands of them, or bare carbon chains.", "crowding": "A fragment's binding weakens as in DFT's layers of it, or of one with the same two or more atoms other than H, and steeply beyond the densest, which a small cell can make too sharp for a large ligand. Any other, and NH3, is raised by the layer's spreading pressure times its van der Waals footprint, and if it's volatile by at most its binding. Any attraction in DFT's layers is left out, unless single atoms gather into islands. A gas with a calculated vapour pressure counts as volatile above 1e-4 Pa, a sharp switch that can itself start or stop the growth. Only this cycle's own layers lend their curves, so another cycle on this face may crowd the same fragment differently. A molecule that may lie on top of the layer takes almost no room, so one that evaporates slowly can pile up past a layer. A metal complex's saddle is raised as its reactants are, and any other by the mean of its two sides. There are no hydrogen bonds between unlike species, so NH3 and H2O are hindered too much. In 5678 of our rev-vdW-DF2 calculations of a fragment or a saddle in a layer of another, made after this rule was chosen, the mean rise was 0.52 eV, and 0.80 eV by this rule, whose mean error was 0.50 eV (77% of the rises' mean size). 40% of those layers were of O, CO, Cl or F, and 75% on pure metals. A full layer can jam, since a step's products need their whole size in it, which can give a false lack of growth. Growth can be very sensitive to those sizes: making one residue 7% smaller cut one cycle's a hundredfold, and giving fragments that differ only in H their own sizes, in place of one, moved some onsets by over 200 K, in several functionals alike. The model also assumes that H crowds only H, that bare metal atoms crowd only each other, that a co-reactant's own O, N, halogen, Si, B, Al or Zn species crowd only each other (but for O beside a halide or oxide precursor), and that all the rest crowd each other. In DFT's layers those groups do crowd each other. The assumption stands in for a real layer's defects and for reactions on top of it, so the groups' amounts can add up to more than a real face holds. One further run has a single group."}, "checks_against_measurements": ["This model missed our pass mark against published processes (70% of each outcome right, and temperatures within 50 K, better than guessing their median and 75% in order). So did an earlier version, whose cases guided its changes. It ran at its own doses, on flat faces, and is fitted to no case, but wasn't built blind to any. Growth counted, self-limited or not, at any temperature that the paper tried, unless one foreign solid stayed favoured. The figures are rev-vdW-DF2's. Its new cases are too few for a pass. Of 6 processes that grew the metal, it grew it in 3, but all of those are just old cases with one more dose. In 6 that grew an oxide or a nitride, it grew no metal, but nothing else either. For 7 precursors, its temperatures of decomposition were a mean 219 K from the published ones (42% of the absolute temperature; +162 K with its sign), or 120 K (23%; +40 K) if their carbon can become graphite, against 85 K for guessing their median. Many of the published ones are only upper bounds, and one is disputed. On the old cases, which are no test of the changes, it grew the metal in 19 of the 24 that did (RPBE in 4, and rev-vdW-DF2 in 2 if every adsorbate crowds every other), and wrongly in 3 of the 11 that didn't. It was off by 78 K (16%; +58 K) in 18 lowest reported temperatures of growth, against 47 K for guessing, and by 267 K (50%; +255 K) in 8 of decomposition, or 126 K (24%; +37 K) with graphite, against 86 K. Temperatures outside 50 to 650 °C count as those ends, and without graphite 9 of the 15 precursors didn't decompose below 650 °C. Most of the processes that grew the metal burn the ligands of Ru, Rh or Ir, and none confirms the model's growth from a chloride, or of a silicide or an aluminide.", "The model also missed our pass mark on published processes for Co, Cu, Ni, Pt, W and four nitrides, with no silicide or aluminide among them. They were listed beforehand, but the model was then changed after runs on closely related cycles, and a few weren't calculated. In rev-vdW-DF2 it grew the metal in 13 of 15 that did (7 if every adsorbate crowds every other, and 4 in RPBE), though two of those were only a Cu precursor's own decomposition. The count stayed at 13 until more of nitrogen's steps were added, which made it 14, but that came after these results had been seen, so the gain is no test. It grew the metal in just 2 of 12 more that had been set aside as poorer tests. It grew a conducting nitride in 2 of 10 that did, and only from 450 °C. Of 28 that gave an oxide, another nitride or nothing, it wrongly grew the conductor in 11 (4 with that crowding), and nothing in 14. With O₂ or O₃ as the only co-reactant, all 12 processes of Co, Cu, Ni and W really gave oxides, but it gave the metal in 7. It was off by a mean 122 K (23% of the absolute temperature; +89 K with its sign) in 11 lowest reported temperatures of growth, most of all on the nitrides, against 79 K for guessing their median. In 11 temperatures of decomposition, many only bounds and none on Cu or Ni, it was off by 264 K (51%; +264 K), or 135 K (26%; +84 K) with graphite, against 66 K. Those figures count as 650 °C the 2 that didn't grow below that, and the 7 that didn't decompose (1 with graphite).", "Against the tabulated enthalpies of 26 whole reactions of 12 precursors (halides, carbonyls and RuO₄), for each molecule of precursor, the mean absolute error was 1.57 eV (47% of the mean size) in rev-vdW-DF2, 1.59 (47%) in r²SCAN+rVV10, 1.94 (57%) in optB88-vdW and 1.76 (52%) in RPBE. Every one was too far uphill in every method, so the methods' spread doesn't show this error. VASP repeated three of them in all but RPBE, and was a further 0.05 to 0.36 eV uphill (2% to 13% of the error). In rev-vdW-DF2, 93 differences between them of over 0.3 eV (5.1 on average) were 15% off, and 95% had the right sign. So rev-vdW-DF2 missed our pass mark (0.5 eV and 15%). For 3 that burn two precursors' ligands, the mean absolute error was 5.53 eV (8.9% of the mean size) in rev-vdW-DF2, 4.46 (7.1%) in r²SCAN+rVV10, 5.67 (9.1%) in optB88-vdW and 4.88 (7.8%) in RPBE. So rev-vdW-DF2 missed our pass mark (the same).", "Against 15 barriers of small molecules on Ru, Rh, Ir and NiAl, derived from measurements (three are those of functionals that match molecular beams, one of them RPBE), the mean absolute error was 0.41 eV (46% of the mean size) in rev-vdW-DF2, 0.50 (55%) in r²SCAN+rVV10, 0.35 (39%) in optB88-vdW and 0.16 (18%) in RPBE. On average rev-vdW-DF2 put the 7 from the gas 0.56 eV (77%) too low, the 5 splittings on the surface 0.29 eV (31%) too low and the 3 recombinations 0.28 eV (22%) too high. In rev-vdW-DF2, 29 differences between them of over 0.2 eV (0.87 on average) were 58% off, and 86% had the right sign. So rev-vdW-DF2 missed our pass mark (0.2 eV and 25%, with differences under 50% off and 85% right in sign). RPBE met it. Trends between faces are barely tested. No measured case had a halogen, a precursor or a large ligand, or was on Mo or a silicide.", "Against 9 binding energies of H, O and small molecules on Ru, Rh and Ir, derived from measurements, the mean absolute error was 0.33 eV (29% of the mean size) in rev-vdW-DF2, 0.49 (43%) in r²SCAN+rVV10, 0.33 (29%) in optB88-vdW and 0.29 (25%) in RPBE. In rev-vdW-DF2, all of them were too strong. RPBE's error is mostly that of NH₃ and two alkanes, which it binds too weakly or not at all. In rev-vdW-DF2, 7 differences between them of over 0.2 eV (0.61 on average) were 25% off, and 100% had the right sign. So rev-vdW-DF2 missed our pass mark (0.2 eV and 25%, with differences under 50% off and 85% right in sign). Trends between faces are barely tested. No measured case had a halogen, a precursor or a large ligand, or was on Mo or a compound."], "this_network": {"fragments": 42, "steps": {"with a saddle": 65, "with no saddle on their lowest proposed path": 1, "with an estimated top": 3}, "layers": 10}, "how_steps_are_given": "Each functional's list is the reaction energy and the barrier (electronic, in eV), and log10 of the rate constant per second at 200, 300 and 400 °C. All are for the bare face, and count from reactants that lie apart, so crowding changes them. A rate is the constant times each reactant's coverage, and a landing's is for one site at its dose's pressure. The bonds and the prefactor are rev-vdW-DF2's, and the prefactor goes with the electronic barrier at 300 °C. The lists of fastest steps rank only scissions, chosen transfers and desorption, and not additions or most other reverse steps, which may be faster.", "cycle": {"simulation": "rev-vdW-DF2's at 400 °C", "outcome": "self-limited growth, with solid WC favoured", "its last cycle's balance for each W atom, to two figures, without traces but with side reactions, which an endless supply of gas can make huge": "W(CH3)6(g) + 7.1 H2O(g) → W(s) + 1.1 CO2(g) + 4.9 CO(g) + 16 H2(g)", "route": "One closed route along that cycle's net flows, for one unit of W. Others run beside it, so its net reaction needn't be the balance.", "net": {"reaction": "W(CH3)6(g) + 6 H2O(g) → W(s) + 6 CO(g) + 15 H2(g)", "electronic energy, and free energy at 200, 300 and 400 °C with each gas at 1 bar, in eV": {"rev-vdW-DF2": [9.27, -1.92, -3.65, -5.41], "r²SCAN+rVV10": [10.92, -0.27, -2.0, -3.75], "optB88-vdW": [8.79, -2.41, -4.13, -5.89], "RPBE": [8.5, -2.69, -4.42, -6.17]}, "agreement": "The functionals agree on the sign at 300 °C, where they differ by up to 2.42 eV, or 68% of its mean size.", "by_other_methods": {"about": "Enthalpy at 298 K, partly from measurement. The gases and the solid's free atoms are in each method, in Gaussians, with rev-vdW-DF2's vibrations. The atoms condense by their elements' measured enthalpies of sublimation (CRC Handbook, 2000), and a compound forms from its elements in rev-vdW-DF2. It has no spin–orbit coupling, whose lowering of a heavy atom would put deposition further downhill. No rate or simulation uses it. Against the tabulated enthalpies of 12 reductions of gaseous halides and oxides by H₂, the mean absolute error was 0.46 eV (20% of the mean size) in ωB97M-V, 0.55 (23%) in ωB97M(2) and 0.35 (15%) in CCSD(T). So ωB97M-V missed our pass mark (0.5 eV and 15%). On the 26 reactions by which the slabs' methods were checked, the mean absolute error was 0.72 eV (21% of the mean size) in ωB97M-V, 0.85 (25%) in ωB97M(2) and 0.32 (9.4%) in CCSD(T). On the 3 that burn ligands, the mean absolute error was 1.68 eV (2.7% of the mean size) in ωB97M-V, 1.68 (2.7%) in ωB97M(2) and 0.32 (2.1%) in CCSD(T) (on the 1 that gave a value). No scored case had Rh or Ir.", "enthalpy_at_25_°C_eV": {"CCSD(T)": 5.46, "ωB97M-V": 5.73, "ωB97M(2)": 5.95}}}, "doses": [{"dose": "W(CH3)6", "sum": "W(CH3)6(g) → W(s) + 9 H2(g) + 3 C2*", "steps": [{"step": "W(CH3)6(g) → W(CH3)6*", "rev-vdW-DF2": [-0.84, 0.0, 3.7, 3.6, 3.6], "r²SCAN+rVV10": [-1.05, 0.0, 3.7, 3.6, 3.6], "optB88-vdW": [-0.88, 0.0, 3.7, 3.6, 3.6], "RPBE": [0.32, 0.32, -3.2, -2.5, -2.0]}, {"step": "W(CH3)6* → W(CH3)5* + CH3*", "rev-vdW-DF2": [-4.26, 0.04, 11.7, 11.7, 11.8], "r²SCAN+rVV10": [-4.71, 0.02, 12.0, 12.0, 12.0], "optB88-vdW": [-3.77, 0.09, 11.2, 11.3, 11.4], "RPBE": [-3.08, 0.17, 10.4, 10.6, 10.8], "bonds_at_the_saddle": "W–C 2.31 Å", "log10_prefactor": 12.1}, {"step": "W(CH3)5* → W(CH3)4* + CH3*", "note": "Its lowest proposed path had no saddle. Any further barrier is the height of a pose on that path over the lowest one.", "rev-vdW-DF2": [-0.69, 0.07, 12.4, 12.5, 12.6], "r²SCAN+rVV10": [-0.83, 0.05, 12.6, 12.6, 12.7], "optB88-vdW": [-0.68, 0.04, 12.6, 12.7, 12.7], "RPBE": [-0.68, 0.0, 13.0, 13.0, 13.0], "log10_prefactor": 13.1}, {"step": "W(CH3)4* → W(CH3)3* + CH3*", "rev-vdW-DF2": [-0.65, 0.05, 12.5, 12.6, 12.7], "r²SCAN+rVV10": [-0.73, 0.03, 12.7, 12.8, 12.8], "optB88-vdW": [-0.64, 0.06, 12.5, 12.5, 12.6], "RPBE": [-0.88, 0.04, 12.6, 12.7, 12.7], "bonds_at_the_saddle": "W–C 2.95 Å", "log10_prefactor": 13.0}, {"step": "W(CH3)3* → W(CH3)2* + CH3*", "rev-vdW-DF2": [-0.95, 0.19, 10.7, 11.0, 11.3], "r²SCAN+rVV10": [-1.1, 0.2, 10.6, 10.9, 11.2], "optB88-vdW": [-0.83, 0.18, 10.8, 11.1, 11.4], "RPBE": [-0.74, 0.22, 10.4, 10.8, 11.1], "bonds_at_the_saddle": "W–C 2.71 Å", "log10_prefactor": 12.7}, {"step": "W(CH3)2* → W(CH2)(CH3)* + H*", "rev-vdW-DF2": [-0.2, 0.4, 10.0, 10.6, 11.0], "r²SCAN+rVV10": [-0.32, 0.43, 9.7, 10.3, 10.8], "optB88-vdW": [-0.07, 0.43, 9.7, 10.3, 10.8], "RPBE": [-0.02, 0.44, 9.6, 10.2, 10.7], "bonds_at_the_saddle": "C–H 1.62 Å", "log10_prefactor": 14.1}, {"step": "W(CH2)(CH3)* → W(CH3)* + CH2*", "rev-vdW-DF2": [0.05, 0.59, 8.0, 9.2, 10.0], "r²SCAN+rVV10": [0.03, 0.58, 8.1, 9.3, 10.1], "optB88-vdW": [-0.04, 0.51, 8.9, 9.9, 10.6], "RPBE": [-0.25, 0.35, 10.6, 11.3, 11.8], "bonds_at_the_saddle": "W–C 2.98 Å", "log10_prefactor": 14.4}, {"step": "W(CH3)* → W(CH2)* + H*", "rev-vdW-DF2": [-0.41, 0.39, 8.5, 9.0, 9.4], "r²SCAN+rVV10": [-0.53, 0.47, 7.7, 8.3, 8.8], "optB88-vdW": [-0.24, 0.49, 7.5, 8.1, 8.6], "RPBE": [0.02, 0.7, 5.2, 6.3, 7.1], "bonds_at_the_saddle": "C–H 1.56 Å", "log10_prefactor": 12.5}, {"step": "W(CH2)* → W* + CH2*", "rev-vdW-DF2": [-0.39, 0.22, 10.5, 10.8, 11.1], "r²SCAN+rVV10": [-0.41, 0.2, 10.6, 11.0, 11.2], "optB88-vdW": [-0.41, 0.21, 10.5, 10.9, 11.2], "RPBE": [-0.43, 0.22, 10.4, 10.8, 11.1], "bonds_at_the_saddle": "W–C 3.13 Å", "log10_prefactor": 12.8}, {"step": "CH3* → CH2* + H*", "times": "4", "rev-vdW-DF2": [-0.43, 0.58, 8.4, 9.3, 10.0], "r²SCAN+rVV10": [-0.52, 0.62, 8.0, 8.9, 9.6], "optB88-vdW": [-0.39, 0.6, 8.1, 9.1, 9.7], "RPBE": [-0.39, 0.62, 8.0, 9.0, 9.7], "bonds_at_the_saddle": "C–H 1.69 Å", "log10_prefactor": 14.4}, {"step": "CH2* → CH* + H*", "times": "6", "rev-vdW-DF2": [-0.88, 0.18, 11.9, 12.1, 12.2], "r²SCAN+rVV10": [-1.08, 0.09, 12.8, 12.9, 12.9], "optB88-vdW": [-0.86, 0.22, 11.4, 11.7, 11.9], "RPBE": [-0.92, 0.15, 12.2, 12.3, 12.5], "bonds_at_the_saddle": "C–H 1.46 Å", "log10_prefactor": 13.7}, {"step": "CH* → C* + H*", "times": "6", "rev-vdW-DF2": [0.11, 1.28, 0.6, 2.8, 4.4], "r²SCAN+rVV10": [0.01, 1.27, 0.7, 2.9, 4.4], "optB88-vdW": [0.17, 1.33, 0.1, 2.3, 4.0], "RPBE": [0.25, 1.32, 0.2, 2.5, 4.1], "bonds_at_the_saddle": "C–H 1.58 Å", "log10_prefactor": 14.1}, {"step": "2 C* → C2*", "times": "3", "rev-vdW-DF2": [-0.17, 1.71, -4.8, -1.7, 0.5], "r²SCAN+rVV10": [-0.07, 1.87, -6.5, -3.1, -0.7], "optB88-vdW": [-0.24, 1.65, -4.1, -1.1, 1.0], "RPBE": [-0.37, 1.5, -2.5, 0.2, 2.2], "bonds_at_the_saddle": "C–C 2.04 Å", "log10_prefactor": 13.4}, {"step": "2 H* → H2*", "times": "9", "rev-vdW-DF2": [1.03, 1.07, 2.5, 4.6, 6.0], "r²SCAN+rVV10": [1.21, 1.23, 0.6, 3.0, 4.8], "optB88-vdW": [1.0, 1.05, 2.8, 4.7, 6.1], "RPBE": [1.01, 1.06, 2.7, 4.7, 6.1], "bonds_at_the_saddle": "H–H 1.05 Å", "log10_prefactor": 14.0}, {"step": "H2* → H2(g)", "times": "9", "rev-vdW-DF2": [0.43, 0.43, 10.3, 11.0, 11.5], "r²SCAN+rVV10": [0.58, 0.58, 8.8, 9.7, 10.4], "optB88-vdW": [0.37, 0.37, 11.0, 11.5, 11.9], "RPBE": [0.25, 0.25, 12.2, 12.6, 12.8], "log10_prefactor": 14.8}, {"step": "W* → W(s)", "reaction_energy_eV": {"rev-vdW-DF2": -1.3, "r²SCAN+rVV10": -1.36, "optB88-vdW": -1.22, "RPBE": -1.2}}]}, {"dose": "H2O", "sum": "6 H2O(g) + 3 C2* → 6 CO(g) + 6 H2(g)", "steps": [{"step": "H2O(g) → H2O*", "times": "6", "rev-vdW-DF2": [-0.72, 0.0, 5.3, 5.2, 5.2], "r²SCAN+rVV10": [-0.86, 0.0, 5.3, 5.2, 5.2], "optB88-vdW": [-0.72, 0.0, 5.3, 5.2, 5.2], "RPBE": [-0.33, 0.0, 5.3, 5.2, 5.2]}, {"step": "C2* → 2 C*", "times": "3", "rev-vdW-DF2": [0.17, 1.89, -6.3, -2.8, -0.4], "r²SCAN+rVV10": [0.07, 1.94, -6.9, -3.3, -0.8], "optB88-vdW": [0.24, 1.89, -6.3, -2.8, -0.4], "RPBE": [0.37, 1.86, -6.0, -2.6, -0.2], "bonds_at_the_saddle": "C–C 2.04 Å", "log10_prefactor": 13.8}, {"step": "H2O* → OH* + H*", "times": "6", "rev-vdW-DF2": [-1.32, 0.46, 9.2, 9.7, 10.1], "r²SCAN+rVV10": [-1.53, 0.44, 9.3, 9.8, 10.2], "optB88-vdW": [-1.3, 0.5, 8.7, 9.3, 9.8], "RPBE": [-1.08, 0.61, 7.5, 8.4, 8.9], "bonds_at_the_saddle": "O–H 1.18 Å", "log10_prefactor": 13.7}, {"step": "OH* → H* + O*", "times": "6", "rev-vdW-DF2": [-1.28, 0.54, 9.1, 9.9, 10.4], "r²SCAN+rVV10": [-1.41, 0.55, 8.9, 9.7, 10.2], "optB88-vdW": [-1.27, 0.59, 8.6, 9.4, 10.0], "RPBE": [-1.29, 0.49, 9.5, 10.2, 10.7], "bonds_at_the_saddle": "O–H 1.16 Å", "log10_prefactor": 14.6}, {"step": "C* + O* → CO*", "times": "6", "rev-vdW-DF2": [1.85, 2.49, -13.0, -8.4, -5.2], "r²SCAN+rVV10": [2.06, 2.76, -15.9, -10.8, -7.2], "optB88-vdW": [1.81, 2.45, -12.6, -8.0, -4.9], "RPBE": [1.53, 2.36, -11.6, -7.2, -4.2], "bonds_at_the_saddle": "C–O 1.88 Å", "log10_prefactor": 13.5}, {"step": "CO* → CO(g)", "times": "6", "rev-vdW-DF2": [2.05, 2.05, -5.1, -1.4, 1.2], "r²SCAN+rVV10": [2.33, 2.33, -8.1, -3.9, -1.0], "optB88-vdW": [1.95, 1.95, -4.0, -0.5, 1.9], "RPBE": [1.52, 1.52, 0.5, 3.2, 5.1], "log10_prefactor": 16.6}, {"step": "2 H* → H2*", "times": "6", "values": "as above"}, {"step": "H2* → H2(g)", "times": "6", "values": "as above"}]}]}, "competing_reactions": {"fastest_steps_of_each_reactant_and_ligand": {"W(CH3)6*": [{"step": "W(CH3)6* → W(CH3)5* + CH3*", "values": "as above"}, {"step": "W(CH3)6* → W(CH2)(CH3)5* + H*", "rev-vdW-DF2": [-3.23, 0.41, 9.3, 9.9, 10.2], "r²SCAN+rVV10": [-3.65, 0.43, 9.1, 9.7, 10.1], "optB88-vdW": [-2.73, 0.47, 8.7, 9.3, 9.8], "RPBE": [-1.92, 0.58, 7.5, 8.3, 9.0], "bonds_at_the_saddle": "C–H 1.49 Å", "log10_prefactor": 13.5}, {"step": "W(CH3)6* + H* → W(CH3)5* + CH4*", "note": "Its top isn't a converged saddle, but is held where a learned potential's was. In DFT further bonds parted beyond its top.", "rev-vdW-DF2": [-3.4, 0.3, 9.3, 9.8, 10.2], "r²SCAN+rVV10": [-3.56, 0.31, 9.2, 9.7, 10.1], "optB88-vdW": [-3.08, 0.32, 9.1, 9.7, 10.1], "RPBE": [-2.66, 0.39, 8.3, 9.0, 9.5], "log10_prefactor": 12.5}, {"step": "W(CH3)6* → W(CH3)6(g)", "rev-vdW-DF2": [0.84, 0.84, 7.5, 9.0, 10.0], "r²SCAN+rVV10": [1.05, 1.05, 5.2, 7.1, 8.4], "optB88-vdW": [0.88, 0.88, 7.1, 8.7, 9.7], "RPBE": [-0.32, 0.0, 13.0, 13.1, 13.1], "log10_prefactor": 16.4}], "H2O*": [{"step": "H2O* → OH* + H*", "values": "as above"}, {"step": "H2O* + O* → 2 OH*", "rev-vdW-DF2": [-0.03, 0.37, 9.1, 9.6, 9.9], "r²SCAN+rVV10": [-0.12, 0.33, 9.4, 9.9, 10.2], "optB88-vdW": [-0.03, 0.39, 8.8, 9.4, 9.7], "RPBE": [0.22, 0.57, 6.9, 7.8, 8.4], "bonds_at_the_saddle": "O–H 1.19 Å, H–O 1.23 Å", "log10_prefactor": 12.8}, {"step": "H2O* → H2O(g)", "rev-vdW-DF2": [0.72, 0.72, 8.2, 9.3, 10.1], "r²SCAN+rVV10": [0.86, 0.86, 6.7, 8.2, 9.1], "optB88-vdW": [0.72, 0.72, 8.2, 9.4, 10.1], "RPBE": [0.33, 0.33, 12.4, 12.8, 13.1], "log10_prefactor": 15.7}], "CH3*": [{"step": "CH3* → CH2* + H*", "values": "as above"}, {"step": "CH3* → CH3(g)", "rev-vdW-DF2": [2.71, 2.71, -11.5, -6.5, -3.1], "r²SCAN+rVV10": [2.76, 2.76, -11.9, -6.9, -3.4], "optB88-vdW": [2.58, 2.58, -10.0, -5.3, -2.1], "RPBE": [2.09, 2.09, -4.8, -1.1, 1.5], "log10_prefactor": 17.3}]}, "the_precursor_alone": {"about": "One dose and purge of the precursor on the clean face at 400 °C, in rev-vdW-DF2's simulation.", "gases_given_off_less_taken_up_per_nm2": {"H2(g)": 21, "W(CH3)6(g)": -2.3, "CH4(g)": 0.006}, "left_on_each_nm2": {"C2*": 7.0}, "one_of_its_routes": "W(CH3)6(g) → W(s) + 9 H2(g) + 3 C2*", "steps": [{"step": "W(CH3)6(g) → W(CH3)6*", "values": "as above"}, {"step": "W(CH3)6* → W(CH3)5* + CH3*", "values": "as above"}, {"step": "W(CH3)5* → W(CH3)4* + CH3*", "values": "as above"}, {"step": "W(CH3)4* → W(CH3)3* + CH3*", "values": "as above"}, {"step": "W(CH3)3* → W(CH3)2* + CH3*", "values": "as above"}, {"step": "W(CH3)2* → W(CH2)(CH3)* + H*", "values": "as above"}, {"step": "W(CH2)(CH3)* → W(CH3)* + CH2*", "values": "as above"}, {"step": "W(CH3)* → W(CH2)* + H*", "values": "as above"}, {"step": "W(CH2)* → W* + CH2*", "values": "as above"}, {"step": "CH3* → CH2* + H*", "times": "4", "values": "as above"}, {"step": "CH2* → CH* + H*", "times": "6", "values": "as above"}, {"step": "CH* → C* + H*", "times": "6", "values": "as above"}, {"step": "2 C* → C2*", "times": "3", "values": "as above"}, {"step": "2 H* → H2*", "times": "9", "values": "as above"}, {"step": "H2* → H2(g)", "times": "9", "values": "as above"}, {"step": "W* → W(s)", "values": "as above"}]}, "by_thermodynamics": {"about": "Each reactant's most favourable overall reaction by itself or with the film, whatever its rate, among the calculated solids and this network's gases, by rev-vdW-DF2's free energy at 300 °C.", "W(CH3)6": {"reaction": "5 W(s) + W(CH3)6(g) → 6 WC(s) + 9 H2(g)", "electronic energy, and free energy at 200, 300 and 400 °C with each gas at 1 bar, in eV": {"rev-vdW-DF2": [-3.92, -9.65, -10.49, -11.33], "r²SCAN+rVV10": [-2.99, -8.71, -9.55, -10.39], "optB88-vdW": [-3.48, -9.2, -10.04, -10.88], "RPBE": [-1.57, -7.3, -8.13, -8.98]}, "agreement": "The functionals agree on the sign at 300 °C, where they differ by up to 2.36 eV, or 25% of its mean size."}, "H2O": {"reaction": "0.3617 W(s) + H2O(g) → 0.02128 W17O47(s) + H2(g)", "electronic energy, and free energy at 200, 300 and 400 °C with each gas at 1 bar, in eV": {"rev-vdW-DF2": [-0.67, -0.65, -0.61, -0.58], "r²SCAN+rVV10": [-0.68, -0.66, -0.62, -0.59], "optB88-vdW": [-0.85, -0.83, -0.79, -0.76], "RPBE": [-0.35, -0.33, -0.29, -0.26]}, "agreement": "The functionals agree on the sign at 300 °C, where they differ by up to 0.50 eV, or 87% of its mean size."}}, "decomposition_in_the_gas": {"method": "Single points in Gaussian bases in our DFT code, on PBE0-D3(BJ) structures, for the single steps that a search with the learned potential OrbMol-v2 found likeliest. Saddles have transition-state theory's rates, and bonds that break without one a ceiling, from rejoining at every collision. The rates are for 10 Pa of the vapour in 100 Pa of N2, and are forward ones alone, so less is lost where the products rejoin. Surfaces, chains and routes of several steps aren't counted, and can be far faster. Against 5 measured rates of silanes' and aluminium alkyls' eliminations at high pressure, the rates were off by a mean factor of 18.1 in ωB97M-V, 19.8 in PBE0-D3(BJ) and 86.0 in r²SCAN-D4. As free-energy barriers, in ωB97M-V, 8 differences between them of over 0.2 eV (0.68 on average) were 29% off, and 100% had the right sign. So ωB97M-V missed our pass mark (tenfold, with differences under 50% off and 85% right in sign). No transition metal's rate was checked, nor the slowing at low pressure. These rates aren't in the simulation.", "W(CH3)6": {"fastest_at_400_°C": "W(CH3)6 → W(CH3)5 + CH3", "log10 of a ceiling on the calculated channels' forward rate per second at 200, 300 and 400 °C": {"ωB97M-V": [3.1, 5.5, 6.3], "PBE0-D3(BJ)": [3.7, 5.7, 6.4], "r²SCAN-D4": [4.3, 5.9, 6.5], "ωB97M(2)": [1.8, 4.8, 6.1], "CCSD(T)": [2.6, 5.3, 6.2]}}, "H2O": {"fastest_at_400_°C": "H2O → OH + H", "log10 of a ceiling on the calculated channels' forward rate per second at 200, 300 and 400 °C": {"ωB97M-V": [-45.4, -36.0, -29.4], "PBE0-D3(BJ)": [-44.1, -35.0, -28.5], "r²SCAN-D4": [-44.1, -34.9, -28.5], "ωB97M(2)": [-45.7, -36.3, -29.6], "CCSD(T)": [-45.7, -36.3, -29.6]}}}}, "simulated_growth": {"about": "Simulated every 25 °C. Growth is the metal's atoms a nm² in the last cycle, and counts from 0.15. It's unlimited, as in chemical vapour deposition, if it's over 30 or if a dose of the precursor by itself still deposits over a quarter as much after 200 to 1,900 s of it, on the shared steps, which lack any traps or routes that this cycle's add. That deposit may then still be changing, by tenfold or more. What one reactant deposits otherwise is named at about that share, and etching is a net loss of the metal. Such rates assume an endless supply of gas. Self-limited growth needn't be saturated, since the cycle may clear the residues that stop a reactant by itself. A window is where growth is self-limited, the metal's share of the deposit is within 9 at.% of the film's, the precursor doesn't go on depositing with its residues, and no foreign solid is named. One is named only if it's favoured at the end of every dose (in unlimited growth, of the precursor's), among the elements and the incomplete set of compounds, nearly all binary, that were calculated. The face also has to hold over one atom a nm² of each of its foreign elements, even if only in whole ligands, so a solid may be favoured within a window too. Of several, the one that gains most for each of its atoms is named, though another may be more stable. All four functionals put every checked deposition from a halide, a carbonyl or RuO4 too far uphill, by about half of its enthalpy's mean size, so a lack of growth, or etching, may be false even where they agree.", "doubt": "The precursor's carbon has no sink in the model's main runs, so any that stays shuts the face, and limits the growth by assumption. A lack of deposition by the precursor alone, or a window's upper end, is therefore no sign that it's stable. In the other limit, if its carbon can also become graphite with no barrier, which may be too easy, the precursor alone first goes on depositing at 100 °C in rev-vdW-DF2. Only bare C atoms and chains become graphite, so any other fragments can jam the face, and delay that by over 100 K. Near or below the simulated amounts of O*, DFT's layers rebuild the face or react, so their saturation is unsure, and a real face may go on reacting.", "rev-vdW-DF2": {"outcomes": {"50 to 225 °C": "no growth of W, with solid C favoured", "250 to 350 °C": "no growth of W, with solid WC favoured", "375 to 425 °C": "self-limited growth, with solid WC favoured", "450 to 650 °C": "self-limited growth"}, "°C": [100, 150, 200, 250, 300, 350, 400], "W in a cycle": [0, 0, 0, 0, 0.012, 0.059, 0.47], "W from the precursor alone, with no sink for its carbon": [0, 0, 0, 0, 0, 0, 0], "W from the precursor alone, if its residues can form solids, and its carbon graphite, with no barrier": [0.99, 6.3, 6.4, 5.9, 5.5, 5.4, 5.5], "C left in broken ligands by its first dose": [14, 14, 13, 13, 14, 14, 14], "at_350_°C_where_the_cycles_give_no_growth": {"left_on_each_nm2": {"O*": 14, "C2*": 6.8, "C*": 0.057}, "most_limiting_step": "C2* + O* → CCO*, in the dose and purge of H2O. Its barrier on the bare face is 2.89 eV. Made ten times faster both ways, it raises the growth a few cycles later from 0.059 to 0.14, the most of 26 tried that pile up no residue. Over the last 20 of 200 more cycles the mean growth is 0.14 with that haste, and 0.059 without."}}, "r²SCAN+rVV10": {"outcomes": {"50 to 275 °C": "no growth of W, with solid C favoured", "300 to 425 °C": "no growth of W, with solid WC favoured", "450 to 475 °C": "self-limited growth, with solid WC favoured", "500 to 650 °C": "self-limited growth"}, "°C": [100, 150, 200, 250, 300, 350, 400], "W in a cycle": [0, 0, 0, 0, 0, 0.0092, 0.051], "W from the precursor alone, with no sink for its carbon": [0, 0, 0, 0, 0, 0, 0], "W from the precursor alone, if its residues can form solids, and its carbon graphite, with no barrier": [0.026, 2.0, 8.6, 8.2, 7.7, 7.4, 7.4], "C left in broken ligands by its first dose": [14, 14, 14, 14, 14, 14, 14], "at_400_°C_where_the_cycles_give_no_growth": {"left_on_each_nm2": {"O*": 14, "C2*": 6.9}, "most_limiting_step": "C2* + O* → CCO*, in the dose and purge of H2O. Its barrier on the bare face is 3.20 eV. Made ten times faster both ways, it raises the growth a few cycles later from 0.051 to 0.12, the most of 25 tried that pile up no residue. Over the last 20 of 200 more cycles the mean growth is 0.12 with that haste, and 0.051 without."}}, "optB88-vdW": {"outcomes": {"50 to 225 °C": "no growth of W, with solid C favoured", "250 to 350 °C": "no growth of W, with solid WC favoured", "375 to 400 °C": "self-limited growth, with solid WC favoured", "425 to 650 °C": "self-limited growth"}, "°C": [100, 150, 200, 250, 300, 350, 400], "W in a cycle": [0, 0, 0, 0, 0.017, 0.09, 0.83], "W from the precursor alone, with no sink for its carbon": [0, 0, 0, 0, 0, 0, 0], "W from the precursor alone, if its residues can form solids, and its carbon graphite, with no barrier": [0.73, 4.9, 5.8, 5.2, 4.7, 4.4, 4.3], "C left in broken ligands by its first dose": [13, 14, 13, 13, 14, 14, 14], "at_350_°C_where_the_cycles_give_no_growth": {"left_on_each_nm2": {"O*": 14, "C2*": 6.7, "C*": 0.12}, "most_limiting_step": "2 C* → C2*, in the dose and purge of W(CH3)6. Its barrier on the bare face is 1.65 eV. Made ten times faster both ways, it raises the growth a few cycles later from 0.09 to 0.18, the most of 27 tried that pile up no residue. Over the last 20 of 200 more cycles the mean growth is 0.18 with that haste, and 0.09 without."}}, "RPBE": {"outcomes": {"50 to 325 °C": "no growth of W", "350 to 400 °C": "no growth of W, with solid W17O47 favoured", "425 to 650 °C": "no growth of W"}, "°C": [100, 150, 200, 250, 300, 350, 400], "W in a cycle": [0, 0, 0, 0, 0, 0, 0], "W from the precursor alone, with no sink for its carbon": [0, 0, 0, 0, 0, 0, 0], "W from the precursor alone, if its residues can form solids, and its carbon graphite, with no barrier": [0, 0, 0, 0, 0, 0, 0], "C left in broken ligands by its first dose": [0, 0, 0, 0, 0, 0, 0.0089], "at_400_°C_where_the_cycles_give_no_growth": {"left_on_each_nm2": {"O*": 14}, "most_limiting_step": "W(CH3)6* → W(CH3)5* + CH3*, in the dose and purge of W(CH3)6. Its barrier on the bare face is 0.17 eV. Made ten times faster both ways, it raises the growth a few cycles later from 0.0015 to 0.014, the most of 23 tried that pile up no residue. Over the last 20 of 200 more cycles the mean growth is 0.014 with that haste, and 0.0015 without."}}, "rev-vdW-DF2, if every adsorbate crowds every other": {"50 to 250 °C": "no growth of W, with solid C favoured", "275 to 650 °C": "no growth of W, with solid W17O47 favoured"}}, "one_simulated_cycle": {"about": "Cycle 4 of rev-vdW-DF2's simulation at 400 °C, on each nm². Only the largest amounts are given.", "doses": [{"dose": "W(CH3)6", "gases_given_off_less_taken_up": {"H2(g)": 4.2, "W(CH3)6(g)": -0.47, "CO(g)": 0.058}, "left_after_its_purge": {"O*": 14, "C2*": 7.0, "C*": 0.059}}, {"dose": "H2O", "gases_given_off_less_taken_up": {"H2O(g)": -3.3, "H2(g)": 3.3, "CO(g)": 2.2, "CO2(g)": 0.51}, "left_after_its_purge": {"O*": 14, "C2*": 5.6, "C*": 0.15}}]}, "simulated_window_up_to_400_°C": {"rev-vdW-DF2": "none", "r²SCAN+rVV10": "none", "optB88-vdW": "none", "RPBE": "none", "agreement": "No functional has one.", "rev-vdW-DF2, if every adsorbate crowds every other": "none", "self-limited growth, without the window's other conditions": {"rev-vdW-DF2": "375 to 400 °C", "r²SCAN+rVV10": "none", "optB88-vdW": "375 to 400 °C", "RPBE": "none"}}}